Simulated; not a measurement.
{"property": "core-level binding energies and their shifts (XPS)", "surface": "bare hexagonal La₂O₃(0001)", "species": "RuO4 (ruthenium tetroxide), adsorbed whole. 3 of its O are each bonded to 1 La of the surface; its Ru is bonded to 1 O of the surface.", "structure_from": "r²SCAN+rVV10 in our DFT code relaxed it, after a search with a learned potential. It's the lowest structure found in which the adsorbate stays whole, and its reactions, which may lead lower, weren't searched for. In that functional it lies at -1.29 eV from the clean slab and the free adsorbate.", "series": ["Core levels after adsorption of RuO4 on bare oxides, changing the oxide"], "slab": "The slab was cut from the bulk crystal, with 2 layers of five planes, of which the lowest is held. Its back is bare and relaxed. Here its cell has 58 O, 36 La and Ru in all, on 1.20 nm², which makes 0.83 of the added species per nm².", "definition": "A binding energy is the energy that takes one electron out of that atom's core shell, with the other electrons relaxed and the nuclei held, as in the main line of an X-ray photoelectron spectrum (XPS). It counts from the clean face's vacuum level, with the substrate's own lines held where they are on the clean face, as spectra are aligned in practice. A measured spectrum counts from the sample's Fermi level, and so lies several eV lower, so it's the distances between the lines here, the substrate's included, that compare with one. A shift is this line less the other, so that a positive one is a higher binding energy. Its initial-state part is the change in the depth of the shell's Kohn–Sham level without a hole, and its final-state part is the rest, which is negative where the hole is better screened. Satellites, multiplets and vibrations are left out.", "method": "Plane-wave PAW DFT in VASP 6.6.1, in r²SCAN, HSE06 and PBEsol, all on that one structure, with a cutoff of 450 eV, real-space projectors, Gaussian smearing of 0.05 eV, the Γ point, and the Coulomb kernel cut off across the vacuum. The PAW files are O, La and Ru. Each energy is the difference of two self-consistent total energies, with and without the hole (ΔSCF). The hole is spherical and has no spin, and the rest of the core is frozen. The runs have no spin. The electron leaves the slab. Our own classical correction turns the thin slab, with a hole in every cell, into a thick solid with one hole. It treats the hole as a charge in a layered dielectric (after Komsa and Pasquarello, Phys. Rev. Lett. 110, 095505, 2013), whose permittivity is the slab's own answer to a field in r²SCAN. With a hole the bands' fillings are held, with few or no empty bands, so VASP's warnings of too few bands and of their order are expected. The energy is minimised until a step gains under 3 meV, or for at most 16 steps (twice, if those still gain over 30), in PBEsol from the ground state's orbitals, and then in each other functional from the last one's. That aims at the state which grows out of the ground state, though where the hole pulls an empty level down, electrons can drift into it. Charges are Bader's, from critic2, and count the hole's own. They're only a rough guide to a shift, since a hole makes its atom's basin swell, and the border between two atoms of one element moves easily. So a species' gain of Bader electrons overstates what the hole draws from the slab, most of all where its atom is bonded to the surface. A bond here is a distance within about 0.4 Å of the sum of two covalent radii.", "scale": "The calculation gives only differences, so each functional is made to match one measured line of each element, which no shift depends on: Ru 3d5/2 at 280 eV from the Fermi level in ruthenium (as given by the X-Ray Data Booklet), with HSE06 made to match r²SCAN on RuCp2 gas instead; O 1s at 539.9 eV in H2O gas (as given by Ozaki et al., 2016). ", "known_errors": "Our lab check was on OH, water and small molecules on oxides, half of them on TiO₂. r²SCAN missed 14 measured shifts between two lines of one element in one sample by 0.30 eV on average, or 11% of their mean size (HSE06 by 0.31 eV and PBEsol by 0.29 eV), and by 1.1 at most, and had the right sign in 14 of the 14 of 0.2 eV or more. It missed 4 distances between lines of unlike elements by 0.34 eV on average, or 0.16% (HSE06 by 0.26 eV and PBEsol by 0.53 eV), and by 0.5 at most. That met our own marks. It had no case like this one, with such a species on this sort of substrate, so these values' errors may be larger. A transition metal's own line in a compound is less sure: r²SCAN missed 6 measured shifts of Ti, Cr, Fe and Co between gases by 0.45 eV on average, or 18% (HSE06 by 0.30 eV). The scale of Ru is set in a metallic crystal, and carries over to other materials less well. On such scales r²SCAN's binding energies of gases were off from measurements by -0.1 to +0.1 eV for Sn, -1.2 to -0.3 eV for Ti, -1.1 to -0.3 eV for Cr, +0.3 to +0.4 eV for Fe and +0.2 to +0.9 eV for Co (at most 0.3%), and no other element was tested. A distance between such a line and another element's has that error too, and shifts between like compounds should be surer. On the molecules by which we chose the PAW files, r²SCAN's shifts differed on average from those of all-electron PySCF, whose whole core relaxes, by 0.34 eV for Ru (5%; 3 molecules; 0.07 eV in the final-state part alone) and 0.03 eV for O (2%; 8 molecules; 0.05 eV in the final-state part alone). In tests on a few insulators and semiconductors, a line moved by 0.03 eV on average and 0.16 at most with the holes twice as far apart, at the same coverage (21 holes, in PBEsol); by 0.03 eV on average and 0.10 at most with a thicker slab (9 holes, in PBEsol); by 0.01 eV on average and 0.08 at most with a finer k-mesh (15 holes, in PBEsol); by 0.03 eV on average and 0.13 at most with a cutoff of 600 eV and exact projectors (9 holes, in r²SCAN). Between our thin slabs of one compound, the distance of the substrate's own lines from each other varies by up to about 0.4 eV (0.7 in SrTiO₃). No shift of a surface species from a free molecule was checked against measurements, and such a one also has the error of the face's vacuum level. The lines are for this coverage, and include the field of the species in the other cells. In three PBEsol tests outside metals, a quarter of the coverage moved a line by 0.14 to 0.37 eV, or 14 to 27% of the species' change to the vacuum level. A line also depends on its structure: bonds 0.02 Å shorter moved one molecule's Hf 4f by 0.22 eV.", "not_calculated": "La's line, which charge transfer splits in two.", "substrate": {"about": "Its own lines are of a hole on one atom near the clean slab's middle, which is only 5 Å under its outermost atoms, moved by their initial-state shifts to the mean of that element's atoms there.", "doubt": "The energy of the hole in O was slow to settle, so such a line, and the shifts from it, are less sure.", "binding_energy_eV": {"O 1s": {"r²SCAN": 533.14, "HSE06": 533.09, "PBEsol": 533.43}}, "electronic_permittivity_in_the_slab's_middle_in_r²SCAN": 4.5, "change_of_the_vacuum_level_from_the_clean_face's_in_r²SCAN_eV": 0.72}, "lines": [{"line": "Ru 3d5/2", "atom": "Ru1", "which_is": "Ru in RuO4, bonded to 4 O, and to O of the surface", "atoms_like_it_with_itself": 1, "bond_lengths_ang": {"O": [1.7, 1.73, 1.73, 1.73], "surface O": [2.13]}, "height_over_the_clean_face's_outermost_heavy_atom_ang": 2.2, "binding_energy_eV": {"r²SCAN": null, "HSE06": null, "PBEsol": null}}, {"line": "O 1s", "atom": "O2", "which_is": "O in RuO4, bonded to Ru, and to La of the surface", "atoms_like_it_with_itself": 3, "bond_lengths_ang": {"Ru": [1.73], "surface La": [2.6]}, "height_over_the_clean_face's_outermost_heavy_atom_ang": 1.9, "binding_energy_eV": {"r²SCAN": null, "HSE06": null, "PBEsol": null}}, {"line": "O 1s", "atom": "O3", "which_is": "O in RuO4, bonded to Ru", "atoms_like_it_with_itself": 1, "bond_lengths_ang": {"Ru": [1.7]}, "height_over_the_clean_face's_outermost_heavy_atom_ang": 3.9, "binding_energy_eV": {"r²SCAN": null, "HSE06": null, "PBEsol": null}}, {"line": "O 1s", "atom": "O4", "which_is": "surface O bonded to 3 La, and to Ru of the species", "atoms_like_it_with_itself": 1, "bond_lengths_ang": {"La": [2.43, 2.43, 2.43], "species Ru": [2.13]}, "height_over_the_clean_face's_outermost_heavy_atom_ang": 0.1, "doubt": "Its energy was slow to settle, as La₂O₃'s is without a hole too, and so is a little less sure.", "binding_energy_eV": {"r²SCAN": 533.59, "HSE06": 533.74, "PBEsol": 533.86}, "shifts": [{"from": "the substrate's own line", "eV": {"r²SCAN": 0.45, "HSE06": 0.65, "PBEsol": 0.43}, "initial-state_part_in_r²SCAN_eV": 0.57, "final-state_part_in_r²SCAN_eV": -0.12}], "in_r²SCAN": {"bader_charge_without_and_with_the_hole_e": [-1.26, -0.82], "correction_for_the_hole's_images_already_included_eV": 2.86}}], "agreement_of_the_functionals": {"shifts_whose_sign_they_agree_on": 1, "shifts_whose_sign_they_disagree_on": 0, "their_mean_span": "0.22 eV, or 50% of the shifts' mean size"}, "clean_face's_top_atoms'_binding_energies_in_r²SCAN_eV": ["O bonded to 3 La, 0.0 Å deep: 533.11", "O bonded to 6 La, 2.1 Å deep: 532.89"], "structure": {"about": "In Å, with z along the outward normal. The atoms with lines are numbered, and the rest of the species and the slab's nearest atoms follow.", "cell_ang": [[11.786, 0.0, 0.0], [-5.893, 10.207, 0.0], [0.0, 0.0, 25.0]], "atoms": ["Ru1 0.00 0.00 0.00", "O2 1.48 -0.86 -0.25", "O3 0.00 0.00 1.70", "O4 0.00 0.00 -2.13", "O -1.48 -0.85 -0.25", "O 0.01 1.71 -0.25", "La -2.03 -1.17 -2.78", "La 2.03 -1.17 -2.78", "La 0.00 2.34 -2.78", "O 1.94 1.12 -4.29", "O 0.00 -2.24 -4.29", "O -1.94 1.12 -4.29", "O 3.96 0.01 -2.23", "O 1.99 3.42 -2.24", "O -1.97 -3.43 -2.23", "O -3.96 0.01 -2.23", "O 1.97 -3.43 -2.23", "O -1.99 3.42 -2.23"]}, "run_times": ["the ground state of a slab in VASP, in PBEsol and then r²SCAN and then HSE06, with its answer to a field (95 atoms): 5,017 s on 16 vCPUs (AMD EPYC).", "a core hole of a slab in VASP, in PBEsol and then r²SCAN and then HSE06, 4 runs (95 atoms): 1,978 to 2,379 s each on 16 vCPUs (AMD EPYC, Intel Xeon)."]}